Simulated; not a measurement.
{"formula": "W5Si3", "space_group": "I4/mcm", "property": "dilute substitutional solute", "of": {"solute": "P"}, "method": {"name": "r²SCAN supercell, relaxed in a fixed cell and corrected for its strain", "program": "dft", "known_error": "In pure non-magnetic metals, plain r²SCAN missed 22 measured heats of solution by 0.13 eV on average and up to 0.5, 32 changes of volume by 0.6 Å³ and up to 3.8, with transition metals' the worst, and 18 bindings with a vacancy by 0.07 eV and up to 0.2, and all three heats at saturation were 0.3 to 0.7 eV too high; no compound was checked."}, "notes": ["One atom of P took the place of one of Si or W in a supercell of 48 atoms that repeats every 9.6 Å, and the atoms were relaxed in the fixed cell. Each of four unlike sites was calculated.", "No site between the atoms was calculated. Each relaxation kept its starting symmetry, so a lower form with less would have been missed. Zero-point motion and the entropy of vibrations are left out.", "An element's sites are numbered in the order in which the structure lists them.", "The values leave out spin–orbit coupling."], "structure": {"cell": {"a": 9.618, "c": 4.941}, "sites": [["W", "4b", 0, 0.5, 0.25], ["W", "16k", 0.0755, 0.2236, 0], ["Si", "4a", 0, 0, 0.25], ["Si", "8h", 0.1678, 0.6678, 0]], "relaxed_in": "r²SCAN", "starting_structure": "a calculated one from the Materials Project"}, "values": {"replaces": "Si", "site": ["Si", "8h", 0.1678, 0.6678, 0], "heat_of_solution_from_its_element_eV": 0.0, "chemical_potential_of_the_replaced_atom_for_that_heat_from_its_element_eV": -0.47, "heat_of_solution_at_saturation_eV": 0.85, "change_of_volume_Å3_per_solute_atom": -1.2}, "ground_state": {"method": "r²SCAN", "program": "dft", "energy_above_hull_meV_per_atom": 20, "magnetic_order": "none"}, "notes_on_the_results": {"notes": ["Its heat of solution on Si2 is 0.00 eV, counted from black P (space group Cmce; measured enthalpies usually start from red P or else from white P, which lies higher). That is for the growth of the host that favours the solute most, with a chemical potential, counted from the element at 0 K, of −0.47 eV for Si, in equilibrium with solid W₂Si from OQMD. It would be 0.13 eV on Si1, 1.42 eV on W2 and 1.50 eV on W1, in the growth that favours each. At saturation the heat on Si2 is 0.85 eV, with chemical potentials, counted from the elements at 0 K, of −0.85 eV for P and −0.47 eV for Si, in equilibrium with solid W₂Si from OQMD and solid WP (structure by analogy). That heat depends on how stable solid W₂Si and solid WP really are, for which only a predicted structure was used. The higher that is, the less dissolves. The host lies 20 meV per atom above its competing phases, which set the chemical potentials. Its own atoms' are on average that much higher, and one element's may be several times that, which would shift the heats.", "Relaxing moves the nearest atoms: 10 W by 0.01 Å inwards on average. By the cell's stress and the host's bulk modulus, each atom of P would shrink the crystal by 1.2 Å³, or 9% of a mean atom's volume. No moment was put on the solute."]}, "run_times": {"this_property": ["Choice of a supercell: 3 s on 16 vCPUs (AMD EPYC).", "r²SCAN single point, 11 runs: from 32 s (48 atoms, 3×3×3 k-mesh, spin-polarised) to 2.3 min (48 atoms, 200 k-points) on 16 vCPUs (AMD EPYC), summing to 11 min.", "r²SCAN relaxation in a fixed cell, 8 runs (48 atoms, 3×3×3 k-mesh): from 21 s (4 steps) to 47 s (7 steps) on 16 vCPUs (AMD EPYC), summing to 4.3 min.", "Together these used 4.1 vCPU-hours.", "Its runs, timed or not, include those on the perfect crystal, but not any shared ones behind its elements' energies and its competing phases."]}}